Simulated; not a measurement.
{"formula": "LaNi5Ga2", "space_group": "Immm", "property": "Bader charges", "method": {"name": "r²SCAN, with Bader's analysis of the density", "program": "our DFT code", "known_error": "In our tests on over 100 crystals, our DFT code's and VASP's mean charges of an element differed by 0.01 e in the median, and by about 0.3 e at most, in perchlorates, where our DFT code's match a calculation with all the electrons."}, "notes": ["Sites are numbered by element in the order of the structure's list, and are given only where an element's atoms differ by 0.05 e or more.", "A Bader charge is not an oxidation state: in a salt it's usually smaller, and in an alloy it also counts how the atoms share the space.", "Our own script averages the atoms' charges, and gives any maximum of the density on a bond between two like atoms of a non-metal or metalloid to those atoms.", "Electrons between the atoms, as in an electride, count as an atom's unless the density has a maximum there."], "values": {"mean_charges_e": {"La": 1.46, "Ni": -0.31, "Ga": 0.05}, "charges_of_unlike_sites_e": {"Ni1": -0.25, "Ni2": -0.32}, "mean_basin_volumes_Å3": {"La": 20.3, "Ni": 13.7, "Ga": 13.9}}, "structure": {"cell": {"a": 3.735, "b": 6.567, "c": 9.495}, "sites": [["La", "2a", 0, 0, 0], ["Ni", "2d", 0.5, 0, 0.5], ["Ni", "8l", 0, 0.1847, 0.3643], ["Ga", "4j", 0.5, 0, 0.2591]], "relaxed_in": "r²SCAN", "starting_structure": "a calculated one from the Alexandria database"}, "ground_state": {"method": "r²SCAN", "program": "our DFT code", "energy_above_hull_meV_per_atom": 113, "magnetic_order": "none"}, "run_times": {"this_property": ["Our DFT code, r²SCAN single point with Bader charges (8 atoms, 864 k-points): 51 s on 4 vCPUs (Intel Xeon)."]}}